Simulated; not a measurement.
{"formula": "LiFeGe2O6", "space_group": "C2/c", "property": "lattice thermal conductivity", "of": {"temperature_K": 600}, "method": {"name": "the phonons' Boltzmann equation with three-phonon, four-phonon and isotope scattering but none by spins, and wave-like tunnelling between branches, on forces from r²SCAN+U", "program": "The DFT code, phono3py 4.13 and FourPhonon 1.3, with our own scripts for the force constants", "known_error": "In our test of r²SCAN near 300 K on 7 crystals with such strongly damped phonons, it was typically a factor of 1.4 from the measured value, and mostly too low. None of those was a metal or a magnet, or held hydrogen."}, "notes": ["The crystal is taken as perfectly ordered, and any mixing of its elements on one kind of site, as in a solid solution, would usually lower the conductivity, and greatly if their masses differ widely.", "The conductivity is a mean over directions, for the perfect lattice as it is at 0 K, whether or not that survives to this temperature.", "The force constants were fitted to the forces in 70 randomly displaced supercells, with Born charges found by perturbation theory with PBEsol+U, on the crystal as relaxed in that, with a U of 3.5 eV on Fe.", "The forces are those of the antiferromagnetic state that was calculated, at 0 K. Heat that the spins carry is left out, and so is their scattering of phonons. That scattering would lower the lattice's part, above all where the spins are disordered. In our test at 300 K, MnF₂, MnO and MnTe, and NiO and Fe₂O₃ with a U, came out at 0.7 to 1.4 times their measured conductivities, but Cr₂O₃ at 3.4 times.", "The strongest bonds set the cubic forces' share, which says little of a loosely held atom.", "The carriers' medians are weighted by the heat that each mode carries, and that of the free path needn't be the product of the other two. These medians follow whichever modes still carry the heat, so more scattering can raise them.", "Branches are counted from the lowest at each wavevector.", "The phonons' mesh has 350 wavevectors, and a listed mode's share of the heat is that of all its equivalent wavevectors together. The modes nearest Γ also stand for the longer waves that the mesh misses, so their shares, and those of the lowest frequencies, depend on the mesh. The four-phonon rates are sampled at random, so the lifetime and share of a mode that is scattered mostly that way can be far off.", "Tunnelling between branches is in the conductivity, and is left out of the shares of the heat and of the medians.", "An element's sites are numbered in the order in which the structure lists them.", "The heat capacity and the diffusivity too are the vibrations' alone.", "Wavevectors q are in the reciprocal axes of the conventional cell.", "The remaining notes are on the crystal's structure and ground state.", "In our tests on oxides, the gap in r²SCAN with a U missed measured ones by 0.5 eV on average, and was about as often too wide as too narrow.", "r²SCAN+U can choose the wrong magnetic order, or give one to a crystal that really has none."], "caution": "Some of these results are doubtful; see the notes after them.", "structure": {"cell": {"a": 9.68, "b": 8.848, "c": 5.223, "beta": 102.96}, "sites": [["Li", "4e", 0, 0.2361, 0.25], ["Fe", "4e", 0, 0.6019, 0.25], ["Ge", "8f", 0.2009, 0.0921, 0.7812], ["O", "8f", 0.1124, 0.4183, 0.1263], ["O", "8f", 0.1226, 0.2534, 0.63], ["O", "8f", 0.1402, 0.0639, 0.0735]], "relaxed_in": "r²SCAN+U (U = 2.5 eV on Fe)", "starting_structure": "a calculated one from the Materials Project"}, "values": {"conductivity_W_per_m_K": 3.0, "conductivity_by_axis_W_per_m_K": {"a": 2.4, "b": 2.5, "c": 3.7}, "principal_conductivities_W_per_m_K": [2.3, 2.5, 4.1], "isotopically_pure_conductivity_W_per_m_K": 3.0, "conductivity_in_100_nm_grains_W_per_m_K": 2.5, "conductivity_by_axis_within_one_100_nm_grain_W_per_m_K": {"a": 2.0, "b": 2.1, "c": 3.3}, "frequency_below_which_heat_is_carried_in_100_nm_grains_cm-1": {"50%": 77, "90%": 205}, "percent_of_heat_by_the_lowest_three_branches_in_100_nm_grains": 73, "lattice_thermal_diffusivity_mm2_per_s": 0.86, "isochoric_heat_capacity_MJ_per_m3_K": 3.46, "heat_carriers": {"median_free_path_nm": 13, "median_speed_km_per_s": 3.3, "median_lifetime_ps": 3.5, "percent_of_heat_capacity_that_carries_half_the_heat": 0.64}, "frequency_below_which_heat_is_carried_cm-1": {"50%": 67, "90%": 177}, "percent_of_heat_by_frequency_cm-1": {"0 to 50": 30, "50 to 100": 46, "100 to 150": 12, "150 to 200": 4, "200 to 250": 2, "250 to 300": 1, "300 to 350": 1, "over 350": 4}, "percent_of_heat_by_branch": {"1": 20, "2": 34, "3": 23, "4": 7, "5": 2, "6": 1, "7 to 60": 13}, "modes_that_carry_the_most_heat": [{"branch": 2, "at": "q = (0, 1/5, 0)", "equivalent_wavevectors": 2, "frequency_cm-1": 33, "speed_km_per_s": 4.3, "lifetime_ps": 23, "percent_of_heat": 3.5}, {"branch": 2, "at": "q = (1/5, 1/5, 0)", "equivalent_wavevectors": 4, "frequency_cm-1": 36, "speed_km_per_s": 3.3, "lifetime_ps": 22, "percent_of_heat": 3.4}, {"branch": 2, "at": "q = (0, 0, 1/7)", "equivalent_wavevectors": 2, "frequency_cm-1": 36, "speed_km_per_s": 3.9, "lifetime_ps": 21, "percent_of_heat": 3.4}, {"branch": 3, "at": "q = (1/5, 0, 0)", "equivalent_wavevectors": 2, "frequency_cm-1": 48, "speed_km_per_s": 6.6, "lifetime_ps": 10, "percent_of_heat": 3.3}, {"branch": 3, "at": "q = (0, 1/5, 0)", "equivalent_wavevectors": 2, "frequency_cm-1": 46, "speed_km_per_s": 5.9, "lifetime_ps": 9.1, "percent_of_heat": 2.6}, {"branch": 3, "at": "q = (1/5, 1/5, 0)", "equivalent_wavevectors": 4, "frequency_cm-1": 67, "speed_km_per_s": 6.0, "lifetime_ps": 4.3, "percent_of_heat": 2.2}, {"branch": 2, "at": "q = (1/5, 0, 0)", "equivalent_wavevectors": 2, "frequency_cm-1": 25, "speed_km_per_s": 3.9, "lifetime_ps": 19, "percent_of_heat": 2.1}, {"branch": 3, "at": "q = (0, 0, 1/7)", "equivalent_wavevectors": 2, "frequency_cm-1": 61, "speed_km_per_s": 6.3, "lifetime_ps": 4.5, "percent_of_heat": 1.9}], "heat_capacity_weighted_anharmonic_linewidth_percent_of_frequency": 6.7, "that_linewidth_without_four_phonon_scattering_percent": 3.5, "cubic_forces_at_classical_thermal_displacements_percent_of_harmonic": 22, "four_phonon_percent_of_heat_carrying_phonons_scattering": 20, "tunnelling_percent_of_conductivity": 23}, "ground_state": {"method": "r²SCAN+U", "program": "dft", "energy_above_hull_meV_per_atom": 13, "magnetic_order": "antiferromagnetic"}, "notes_on_the_results": {"notes": ["The direction of the lowest principal value lies 15° from a.", "The conductivity would be 22% higher without four-phonon scattering, and 1% lower in the relaxation-time approximation.", "Our own correction for the longest sound waves, which phono3py's mesh samples poorly, gives 12% of the conductivity.", "The grains' walls are taken to scatter every phonon. The conductivity in grains includes 0.70 W/(m K) of tunnelling, which was calculated again with the walls' scattering added to the modes' widths. The values by axis within one grain include tunnelling.", "Tunnelling isn't calculated again for the mean values without four-phonon scattering and with one isotope of each element, but is held at 0.69 W/(m K).", "By the fitted force constants, the lowest optical mode at Γ is 86 cm⁻¹, moving the atoms mostly along c, with 73% of its kinetic energy on Ge and 26% on O (21% on O3); and the lowest mode of the waves that double the cell, at q = (1/2, 1/2, 0), is 53 cm⁻¹, moving the atoms mostly along c, with 59% of its kinetic energy on Ge, 29% on O (16% on O3) and 10% on Fe. A mode can be low because its atoms are heavy, so these shares needn't show which atom is held most loosely.", "At 600 K its phonons are strongly damped. Heat then also shifts their frequencies, which is left out, and can change the value by a third or more.", "A separate calculation of its harmonic spectrum, by frozen waves, found no imaginary mode at its own wavevectors.", "The remaining notes are on the crystal's structure and ground state.", "Another structure of this formula, a measured one (COD 9013617) in space group P2_1/c, lies 5 meV per atom below the crystal."]}, "run_times": {"this_property": ["Drawing of randomly displaced supercells: 3 s on 4 vCPUs (AMD EPYC).", "r²SCAN+U single point, 74 runs (spin-polarised): from 11 s (100 atoms, 2 k-points) to 43 s (100 atoms, 2×2×2 k-mesh) on 16 vCPUs (AMD EPYC), summing to 27 min.", "PBEsol+U single point (20 atoms, 48 k-points, spin-polarised): 19 s on 4 vCPUs (AMD EPYC).", "PBEsol+U single point (20 atoms, 196 k-points, spin-polarised): 18 s on 16 vCPUs (AMD EPYC).", "PBEsol+U relaxation (20 atoms, 48 k-points, spin-polarised, 7 steps): 21 s on 16 vCPUs (AMD EPYC).", "PBEsol+U single point with band energies, 2 runs (20 atoms, 196 k-points, spin-polarised): 12 s (bands at 10 k-points) and 38 s (bands at 90 k-points) on 16 vCPUs (AMD EPYC).", "PBEsol+U DFPT permittivity and Born charges with their ground state (20 atoms, 75 k-points, further k-points of its own for the field's response, spin-polarised): 59 s on 16 vCPUs (AMD EPYC).", "phono3py and FourPhonon, phonon Boltzmann transport with three-phonon scattering and randomly sampled four-phonon processes, after a fit of force constants to given forces (20 atoms, 350 three-phonon q-points): 5.1 min on 16 vCPUs (AMD EPYC).", "Together these used 9.3 vCPU-hours."]}}